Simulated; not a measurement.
{"formula": "HgF", "space_group": "I4/mmm", "property": "relaxed structure and ground state", "method": {"name": "vdW-DF3-opt2", "program": "VASP 6.6.1", "in_general": "The crystal is relaxed with density functional theory in VASP, a plane-wave PAW code, using vdW-DF3-opt2, a nonlocal van der Waals functional, with spin. DFT starts from a learned potential's guess (PET-MAD or PET-OMat) where that lies near the starting structure, and from the starting structure too where the guess goes far. A few collinear magnetic orders are tried wherever a moment survives, and the relaxation keeps the starting symmetry unless such an order lowers it. All this is at 0 K, for perfectly ordered crystals, without zero-point energy, spin–orbit coupling or a Hubbard U. VASP gives the energies, forces and stresses, and our own optimiser moves the atoms and the cell, with the stress corrected for the finite cutoff."}, "structure": {"cell": {"a": 3.699, "c": 10.971}, "sites": [["Hg", "4e", 0, 0, 0.1161], ["F", "4e", 0, 0, 0.3129]], "relaxed_in": "vdW-DF3-opt2", "starting_structure": "a measured one from the Crystallography Open Database", "before_relaxation": {"space_group": "I4/mmm", "cell": {"a": 3.66, "c": 10.9}, "sites": [["Hg", "4e", 0, 0, 0.111], ["F", "4e", 0, 0, 0.323]]}}, "values": {"volume_Å3_per_atom": 18.77, "density_g_per_cm3": 9.71, "formation_energy_eV_per_atom": -1.256, "band_gap_eV": 1.58, "least_direct_gap_eV": 2.46, "magnetic_order": "none"}, "measured": ["Measured at an unlisted temperature: a = 3.660 Å and c = 10.900 Å (Wyckoff, Crystal Structures, volume 1, 1963; COD 9008977). The relaxed volume is 2.8% larger. In the measured cell, the relaxed fractional coordinates put every atom within 0.11 Å of its measured place."], "notes_on_the_results": {"notes": ["Relaxed HgF: space group I4/mmm, 4 atoms in the primitive cell, 18.77 Å³ per atom, 9.71 g/cm³", "Neighbours: Hg has 5 F (1 at 2.16 and 4 at 2.73 Å) and 1 Hg at 2.55 Å. F has 5 Hg (1 at 2.16 and 4 at 2.73 Å).", "The strongest bonds, judged by their lengths, form separate Hg₂F₂ groups, and the shortest contact between those is Hg–F at 2.73 Å.", "Formation energy: −1.256 eV per atom, from bcc Hg (space group Im-3m; vdW-DF3-opt2 puts this form 17 meV per atom lower than α-Hg) and F₂ molecules.", "Magnetism: no moments survive from a start with parallel spins.", "Band gap (vdW-DF3-opt2): 1.58 eV, indirect, from a point near k = (0.4, 0.4, 1) to the zone-boundary point k = (0, 0, 1). The least direct gap is 2.46 eV, at the zone-boundary point k = (0, 0, 1). Here k is in the reciprocal axes of the conventional cell."]}, "run_times": {"this_calculation": ["VASP, vdW-DF3-opt2 single point (4 atoms, 75 k-points, spin-polarised, light settings): 23 s on 16 vCPUs (Intel Xeon).", "The learned potential PET-OMat, finite-difference Hessian to precondition DFT's relaxation, 2 runs (4 atoms): 9 to 13 s each on 4 vCPUs (Intel Xeon).", "VASP, vdW-DF3-opt2 relaxation, 2 runs (4 atoms, 3 steps): 55 s (75 k-points) and 87 s (256 k-points) on 16 vCPUs (Intel Xeon).", "VASP, vdW-DF3-opt2 single point with band energies (4 atoms, 147 k-points, bands at 100 k-points): 38 s on 16 vCPUs (AMD EPYC).", "Together these used 56 vCPU-minutes."]}}